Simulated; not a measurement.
{"formula": "K2Pb2Ge2O7", "space_group": "P-3", "property": "band gap", "method": {"name": "HSE06, without phonons or spin–orbit coupling, but for the values that name the coupling", "program": "dft"}, "notes": ["HSE06's band edges were sought on its k-mesh, at points where the ground state's bands lie at or near their edges, and where its own levels pointed to a narrower gap. So a place that symmetry doesn't fix is usually taken from those bands, and is only rough.", "The change that spin–orbit coupling makes to the gap is from HSE06 made self-consistent with it.", "Coordinates of k are in the reciprocal axes of the conventional cell."], "structure": {"cell": {"a": 5.786, "c": 7.911}, "sites": [["K", "2d", "1/3", "2/3", 0.4241], ["Pb", "2d", "1/3", "2/3", 0.8816], ["Ge", "2c", 0, 0, 0.2255], ["O", "1a", 0, 0, 0], ["O", "6g", 0.1156, 0.3274, 0.708]], "relaxed_in": "r²SCAN", "starting_structure": "a calculated one from the Materials Project"}, "values": {"band_gap_eV": 4.13, "gap_type": "indirect", "valence_top_at": "Γ", "conduction_bottom_at": "near k = (0.67, −0.33, 0.11)", "least_direct_gap_eV": 4.38, "least_direct_gap_at": "near k = (0.63, −0.31, 0.11)", "band_gap_with_spin_orbit_eV": 4.05, "least_direct_gap_with_spin_orbit_eV": 4.32}, "ground_state": {"method": "r²SCAN", "program": "dft", "energy_above_hull_meV_per_atom": 0, "band_gap_eV": 3.51, "band_gap_with_spin_orbit_eV": 3.43, "magnetic_order": "none"}, "notes_on_the_results": {"on_the_method": {"known_error": "In our tests on crystals other than halides to which it gave 4 to 6 eV, HSE06 missed 14 measured band gaps by 0.4 eV on average, nearly always too narrow, and 28 edges of absorption by as much, either way."}}, "run_times": {"this_property": ["HSE06 single point with band energies, 2 runs (13 atoms): 14 s (18 k-points, bands at 2 k-points) and 16 s (24 k-points, bands at 3 k-points) on 16 vCPUs (AMD EPYC).", "HSE06+SOC single point with band energies (13 atoms, 18 k-points, bands at 2 k-points): 80 s on 16 vCPUs (AMD EPYC).", "Together these used 29 vCPU-minutes."]}}